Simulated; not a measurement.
{"formula": "CoRh4Ir4", "space_group": "I4/mmm", "property": "orbital make-up of the electronic states", "method": {"name": "r²SCAN, with Löwdin's projections of the states", "program": "our DFT code", "known_error": "In our tests on 61 crystals, our DFT code and VASP agreed within 0.05 eV on a centre and 1 point on a share nine times in ten, but another choice of orbitals often changes a share by 10 to 60% of itself, and typically moves a centre by 0.1 eV, or by 0.3 for an early metal's d and 0.7 for a metal's p."}, "notes": ["Our DFT code projects the states on free atoms' orbitals, made orthogonal by Löwdin's method, and our own script averages over energy, so counts and shares are approximate.", "A shell's centre is the mean energy of the middle 80% of its filled states, over all its element's atoms, and its marks are the means around their 10% and 90% points. Its count includes its share of the bonds, so a formally empty shell has one too.", "Energies are from the Fermi level, and states are counted down to −12 eV. A shell may have gaps between its marks, so its centre is a mean and needn't be a level. Weight in a distant band can pull a mark far out, and the centre too.", "Densities of states are of both spins, and are converged to about 5%, except beside narrow peaks and in dips. Those at the Fermi level are averaged over about 0.1 eV, so beside a steep edge they take in its tail.", "The rest of the states lies in shells that aren't named, such as most elements' outer s, or in no orbital, as between the atoms. Most metals' empty p shells aren't projected on, so their neighbours' counts and shares take in part of that weight.", "These states are calculated without spin–orbit coupling, which would split Ir 5d.", "The remaining notes are on the crystal's structure and ground state.", "r²SCAN puts the magnetic metals Cr, Fe and Co too low in energy beside many of their compounds, so one that has been made can seem unstable, most of all where that element is among its competing phases.", "r²SCAN can give a metal moments that are too large, or that the real one lacks, and can choose the wrong order."], "structure": {"cell": {"a": 8.054, "c": 3.791}, "sites": [["Co", "2a", 0, 0, 0], ["Rh", "8i", 0.3291, 0, 0], ["Ir", "8h", 0.3346, 0.3346, 0]], "relaxed_in": "r²SCAN", "starting_structure": "a calculated one from the Alexandria database"}, "values": {"filled_shells": {"Co 3d": {"electrons_per_atom": 7.6, "centre_eV": -2.65, "lower_mark_eV": -5.1, "upper_mark_eV": -0.6}, "Rh 4d": {"electrons_per_atom": 8.2, "centre_eV": -3.19, "lower_mark_eV": -6.0, "upper_mark_eV": -0.7}, "Ir 5d": {"electrons_per_atom": 7.8, "centre_eV": -3.85, "lower_mark_eV": -6.3, "upper_mark_eV": -0.9}}, "states_at_the_fermi_level_per_eV_per_atom": 1.05, "mean_states_per_eV_per_atom_in_ranges_from_the_fermi_level": {"−1.5 to 0 eV": 1.14, "−0.3 to 0 eV": 0.92, "0 to 0.3 eV": 1.1, "0 to 1.5 eV": 1.09}, "shares_at_the_fermi_level_percent": {"Rh 4d": 43, "Ir 5d": 43, "Co 3d": 9, "the rest": 5}, "states_at_the_fermi_level_per_eV_per_atom_of_its_element": {"Co 3d": 0.85, "Rh 4d": 1.02, "Ir 5d": 1.0}}, "ground_state": {"method": "r²SCAN", "program": "our DFT code", "energy_above_hull_meV_per_atom": 24, "magnetic_order": "antiferromagnetic"}, "notes_on_the_results": {"notes": ["Within 1.5 eV of the Fermi level the density of states, per eV and atom and averaged over about 0.1 eV, is highest (1.46) at +0.85 eV. Within 1.5 eV of the Fermi level it is lowest (0.31) at the upper end of that range."]}, "run_times": {"this_property": ["Our DFT code, r²SCAN single point with density of states (18 atoms, 225 k-points, 1,088-point k-mesh for the density of states, spin-polarised): 1.9 min on 16 vCPUs (AMD EPYC)."]}}